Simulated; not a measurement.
{"formula": "Mg2Ag3Al", "space_group": "Cmcm", "property": "electric field gradients and quadrupole couplings", "method": {"name": "r²SCAN", "program": "dft", "known_error": "In our tests on 74 crystals, 83 quadrupole couplings of various elements lay typically 10% from the measured ones, and within 25% four times in five, though small ones can be far off."}, "notes": ["The gradients are for atoms at rest. Vzz is the tensor's principal value of largest size. A coupling is the size of eQVzz/h, for the isotope's tabulated quadrupole moment Q (Stone, IAEA, INDC(NDS)-0833, 2021). A site's number counts its element's sites in the structure's order."], "caution": "Some of these results are doubtful; see the notes after them.", "values": {"sites": {"Mg": {"Vzz_1e21_V_per_m2": -0.56, "asymmetry": 0.16, "isotope": "25Mg", "quadrupole_coupling_size_MHz": 2.68, "highest_NQR_line_MHz": 0.799}, "Ag1": {"Vzz_1e21_V_per_m2": 2.2, "asymmetry": 0.8}, "Ag2": {"Vzz_1e21_V_per_m2": 1.24, "asymmetry": 0.11}, "Al": {"Vzz_1e21_V_per_m2": -0.07, "asymmetry": 0.52, "Vzz_axis": "along c", "isotope": "27Al", "quadrupole_coupling_size_MHz": 0.244, "highest_NQR_line_MHz": 0.07}}}, "structure": {"cell": {"a": 9.073, "b": 5.195, "c": 8.987}, "sites": [["Mg", "8g", 0.1675, 0.1635, 0.25], ["Ag", "4a", 0, 0, 0], ["Ag", "8e", 0.3388, 0, 0], ["Al", "4c", 0, 0.6652, 0.25]], "relaxed_in": "r²SCAN", "starting_structure": "a calculated one from the Alexandria database"}, "ground_state": {"method": "r²SCAN", "program": "dft", "energy_above_hull_meV_per_atom": 76, "magnetic_order": "none"}, "notes_on_the_results": {"notes": ["At Al, a coarser mesh of k-points changes the gradient by 42%.", "By Löwdin's projections, Al's p orbital along the axis of Vzz holds 1.04 electrons, and the two across it 1.14 each on average. These counts move charge from anions to cations, so they compare only between sites with like neighbours, and to about 0.03 electron. In our tests an imbalance of under 0.2 electron followed the gradient poorly.", "At Mg, Ag1 and Ag2, a coarser mesh of k-points may change the gradient by up to a quarter, or by 0.04 × 10²¹ V/m² where it is small.", "Where the asymmetry is near 1, Vzz's sign and axis say little.", "The remaining notes are on the crystal's structure and ground state.", "Another structure of this formula, one from Alexandria in space group Cmmm, lies 64 meV per atom below the crystal."]}, "run_times": {"this_property": ["r²SCAN single point with electric field gradients, 2 runs (12 atoms): 14 s (500 k-points) and 16 s (864 k-points) on 16 vCPUs (Intel Xeon).", "r²SCAN single point (12 atoms, 500 k-points): 9 s on 16 vCPUs (AMD EPYC).", "Together these used 10 vCPU-minutes."]}}